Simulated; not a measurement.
{"formula": "Cu3NbS4", "space_group": "P-43m", "property": "point defect", "of": {"defect": "Ti on Nb's site"}, "method": {"name": "r²SCAN supercell at one k-point, searched from several starting structures in PBEsol, corrected for its size, and set against HSE06's band edges", "program": "VASP 6.6.1, with our DFT code for the band edges and the permittivity, and pydefect 0.10.1 for the correction", "known_error": "Twenty-four acceptors' levels were 0.26 eV from measured ones on average, and mostly too deep; formation energies were 0.5 eV off for Schottky and Frenkel pairs, nearly all in halides, and a like calculation of neutral oxygen vacancies was 0.8 eV off."}, "notes": ["Where Ti has a partly filled d or f shell, its levels are less sure, since r²SCAN misplaces such a shell.", "The remaining notes are on the crystal's structure and ground state.", "r²SCAN puts Cu's and Ag's filled d levels too high, so such a compound's gap is typically 0.6 to 1.1 eV too narrow, and can close."], "caution": "Some of these results are doubtful; see the notes after them.", "values": {"host_band_gap_eV": 2.63, "stable_charges": [0, -1], "transition_levels": [{"charges": "0/-1", "above_valence_band_eV": 0.3, "below_conduction_band_eV": 2.33, "kind": "probably a shallow acceptor"}], "formation_energy_with_fermi_level_at_valence_band_top_eV": {"0": 0.72, "-1": 1.01}, "formation_energy_with_fermi_level_in_mid_gap_eV": -0.3, "growth_for_these_energies": {"favours_the_defect": "most", "chemical_potentials_from_elements_at_0_K_eV": {"Ti": -4.22, "Nb": -3.8}, "in_equilibrium_with": ["solid CuS from our own calculations", "solid Cu₄TiS₄ from the Materials Project", "solid CuTi₂S₄ from the Materials Project"]}, "unpaired_electrons": {"0": 1, "-1": 0}}, "structure": {"cell": {"a": 5.485}, "sites": [["Cu", "3c", 0, 0.5, 0.5], ["Nb", "1b", 0.5, 0.5, 0.5], ["S", "4e", 0.2568, 0.2568, 0.2568]], "relaxed_in": "r²SCAN", "starting_structure": "a measured one from the Crystallography Open Database"}, "ground_state": {"method": "r²SCAN", "program": "our DFT code", "energy_above_hull_meV_per_atom": 0, "magnetic_order": "none"}, "notes_on_the_results": {"notes": ["Charges from +3 to −1 were calculated, in a supercell of 48 atoms whose images lie 9.5 Å apart. There, at one mean-value k-point, away from Γ, VASP relaxed 13 defect structures with PBEsol, and then, with r²SCAN, the best at each charge that the defect held. A relaxation stops, often at its first step in the second functional, once it is predicted to gain under 4 meV more in the first or 8 meV in the second, and that gain is counted. One that runs out of steps may have up to 50 meV left. The size correction (after Kumagai and Oba) uses a static permittivity of 6.4.", "Aligned by the mean electrostatic potential, HSE06's valence-band top lies 0.63 eV below r²SCAN's, and its conduction-band bottom 0.17 eV above r²SCAN's, whose gap is 1.83 eV with the supercell's settings. Unless it is said below, a deep level stays put while those edges move, so its depth changes by that edge's shift.", "At a charge of 0 the hole has a wide orbital made of the band's own states, so that hole's energy is counted from the valence-band top, and moves with it from r²SCAN to HSE06.", "At a charge of −1, it has 4 S at 2.28 Å and 6 Cu at 2.72 Å, where Nb had 4 S at 2.31 Å and 6 Cu at 2.74 Å. At a charge of 0, with one unpaired electron, it has 4 S at 2.28 Å and 6 Cu at 2.73 Å, where Nb had 4 S at 2.31 Å and 6 Cu at 2.74 Å.", "The following capture's numbers are only for information, and aren't settled, since a carrier has a wide orbital, which so small a cell confines. At a charge of 0 the defect can capture an electron from the conduction-band bottom, which frees 2.33 eV. The atoms then move, by 0.4 amu^½ Å in mass-weighted distance, and give 0.02 eV to phonons, so the emission peaks at 2.31 eV. They relax too little within the cell for the phonons' energy to be told from noise, but by a classical estimate the band is 0.08 eV wide at half its height at 300 K. As it came, that energy is 31 meV, for a Huang–Rhys factor of 0.8, which is only for information. The two states' parabolas cross 54.0 eV up, which is the classical barrier to capture without light. Any error in HSE06's gap passes into these energies.", "With the Fermi level at the valence-band top, the formation energy is 0.90 eV at a charge of +1. By these runs that charge is never stable, and in a larger cell the defect may not keep it.", "With the Fermi level less than 1.62 eV below the conduction-band bottom its energy is below zero, so it would form until it had pushed the Fermi level back.", "The level (0/−1) is probably shallow, since nearly all of its depth is the correction for the cell's size. Only the nearest neighbours are listed, so longer bonds may be left out. HSE06 often makes so wide a gap too narrow, by a few tenths of an eV or, in the widest, by over 2 eV, so levels may lie further from one edge or both than is given, and one just inside the true gap may be missed. The edges' error also passes into the formation energies of charged states, and of those with a shallow or localised carrier."]}, "run_times": {"this_property": ["Our DFT code, r²SCAN single point (8 atoms, 54 k-points): 7 s on 4 vCPUs (AMD EPYC).", "Our DFT code, HSE06 single point with band energies (8 atoms, 54 k-points, bands at 5 k-points): 41 s on 16 vCPUs (AMD EPYC).", "Our DFT code, r²SCAN single point with band energies (8 atoms, 108 k-points, bands at 4 k-points): 8 s on 4 vCPUs (AMD EPYC).", "Our DFT code, r²SCAN DFPT Γ-point phonons, permittivity and Born charges with their ground state (8 atoms, 5×5×5 k-mesh, further k-points of its own for the field's response): 19 s on 16 vCPUs (AMD EPYC).", "pydefect, finite-size charge corrections, 16 runs: 2 to 3 s each on 4 vCPUs (AMD EPYC), summing to 47 s.", "Its runs, timed or not, include those on the perfect crystal, and any on an element, but not those behind its hull of competing phases."]}}